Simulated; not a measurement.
{"formula": "SrCaSeS", "space_group": "R3m", "property": "band gap", "method": {"name": "HSE06, without phonons or spin–orbit coupling, but for the values that name the coupling", "program": "dft", "known_error": "In our tests on 150 semiconductors to which it gave 1 to 4 eV, HSE06 missed the measured gap by 0.3 eV on average, and was up to about 1 eV too narrow in ionic ones."}, "notes": ["The change that spin–orbit coupling makes to the gap is from HSE06 made self-consistent with it.", "In our tests on 16 gaps under 4 eV, HSE06 with the coupling was 0.2 eV narrower than measured on average, and it can be 1 eV narrower in an ionic crystal.", "Coordinates of k are in the reciprocal axes of the conventional cell."], "structure": {"cell": {"a": 4.212, "c": 20.676}, "sites": [["Sr", "3a", 0, 0, 0], ["Ca", "3a", 0, 0, 0.4944], ["Se", "3a", 0, 0, 0.2425], ["S", "3a", 0, 0, 0.7513]], "relaxed_in": "r²SCAN+rVV10", "starting_structure": "a calculated one from the Alexandria database"}, "values": {"band_gap_eV": 3.1, "gap_type": "indirect", "valence_top_at": "Γ", "conduction_bottom_at": "zone-boundary point k = (0, 0.5, 1)", "least_direct_gap_eV": 3.85, "least_direct_gap_at": "zone-boundary point k = (0, 0.5, 1)", "band_gap_with_spin_orbit_eV": 2.98, "least_direct_gap_with_spin_orbit_eV": 3.77}, "ground_state": {"method": "r²SCAN+rVV10", "program": "dft", "energy_above_hull_meV_per_atom": 30, "band_gap_eV": 2.56, "magnetic_order": "none"}, "run_times": {"this_property": ["HSE06 single point with band energies (4 atoms, 108 k-points, bands at 1 k-point): 15 s on 16 vCPUs (AMD EPYC).", "r²SCAN+SOC single point with band energies (4 atoms, 64 k-points, with a search for the band edges over many further k-points): 9 s on 16 vCPUs (AMD EPYC).", "HSE06+SOC single point (4 atoms, 108 k-points): 39 s on 16 vCPUs (AMD EPYC).", "r²SCAN single point, 2 runs (4 atoms): 7 s (108 k-points) and 10 s (392 k-points) on 4 vCPUs (AMD EPYC).", "r²SCAN single point with band energies, 2 runs (4 atoms, 108 k-points): 8 s (bands at 8 k-points) and 13 s (bands at 68 k-points) on 4 vCPUs (AMD EPYC).", "Together these used 19 vCPU-minutes."]}}